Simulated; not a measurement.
{"formula": "Ag3Zn3In", "space_group": "P6_3/m", "property": "plasma frequency and Fermi velocity", "method": {"name": "r²SCAN", "program": "The DFT code and BoltzTraP2 26.3.1", "known_error": "In our tests on 28 metals, its plasma frequencies missed the measured ones by 13% in the median and were mostly too high, most of all in the magnets Fe and FeSn, at 1.7 and 2.6 times the measured."}, "notes": ["BoltzTraP2 interpolated the bands from 1960 irreducible k-points. The sums over the Fermi surface are at 300 K, without spin–orbit coupling. The plasma frequency is Drude's, unscreened. All electrons are taken to have one mean free path λ, which isn't calculated. Correlations that make electrons heavier are left out."], "structure": {"cell": {"a": 7.6, "c": 4.652}, "sites": [["Ag", "6h", 0.4544, 0.0922, 0.25], ["Zn", "6h", 0.0414, 0.8188, 0.25], ["In", "2c", "1/3", "2/3", 0.25]], "relaxed_in": "r²SCAN", "starting_structure": "a calculated one from the Alexandria database"}, "values": {"plasma_frequency_eV": 7.1, "rms_fermi_velocity_1e5_m_per_s": 11.2, "resistivity_times_mean_free_path_1e-16_ohm_m2": 11.5, "lowest_plasma_frequency_eV": 6.91, "highest_plasma_frequency_eV": 7.47, "resistivity_times_mean_free_path_along_best_axis_1e-16_ohm_m2": 10.6, "resistivity_times_mean_free_path_along_worst_axis_1e-16_ohm_m2": 12.1}, "ground_state": {"method": "r²SCAN", "program": "dft", "energy_above_hull_meV_per_atom": 35, "magnetic_order": "none"}, "notes_on_the_results": {"notes": ["The plasma frequency is 6.91 eV in the ab plane and 7.47 along c, with a root mean square of 7.10. On their own k-mesh, these sums have 0.25 states per eV and atom at the Fermi level.", "The resistivity times λ is 12.1 × 10⁻¹⁶ Ω m² in the ab plane and 10.6 along c, with a harmonic mean of 11.5."]}, "run_times": {"this_property": ["r²SCAN single point with band energies, 11 runs (14 atoms, 243 k-points): from 9 s (bands at 48 k-points) to 38 s (bands at 320 k-points) on 16 vCPUs, summing to 4.4 min.", "BoltzTraP2, band interpolation and Boltzmann transport, 5 runs (14 atoms, 7 bands): from 12 s (112 irreducible k-points) to 32 s (1,960 irreducible k-points) on 4 vCPUs (Intel Xeon), summing to 85 s.", "Together these used 76 vCPU-minutes."]}}